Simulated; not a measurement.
{"formula": "Mg6CoVO8", "space_group": "P4/mmm", "property": "band gap and magnetic moments under pressure", "method": {"name": "r²SCAN+U (U = 2.3 eV on Co and 1 eV on V), from cells of slightly less and more volume with the shape and atoms relaxed, at 0 K", "program": "dft", "known_error": "In our tests of r²SCAN on nine mostly stiff crystals without moments, the gap's dE/d ln V was on average 1.0 eV from the measured one and its dE/dP 7 meV per GPa, though a soft crystal's error per GPa can be many times that, and those tests say nothing of a magnet's slopes."}, "notes": ["The remaining notes are on the crystal's structure and ground state.", "In our tests on oxides, the gap in r²SCAN with a U missed measured ones by 0.5 eV on average, and was about as often too wide as too narrow.", "r²SCAN+U can choose the wrong magnetic order, or give one to a crystal that really has none."], "caution": "The crystal's structure or ground state is in some doubt; see the notes after the results.", "structure": {"cell": {"a": 4.235, "c": 8.453}, "sites": [["Mg", "1a", 0, 0, 0], ["Mg", "1b", 0, 0, 0.5], ["Mg", "4i", 0, 0.5, 0.2484], ["Co", "1c", 0.5, 0.5, 0], ["V", "1d", 0.5, 0.5, 0.5], ["O", "2e", 0, 0.5, 0.5], ["O", "2f", 0, 0.5, 0], ["O", "2g", 0, 0, 0.25], ["O", "2h", 0.5, 0.5, 0.2478]], "relaxed_in": "r²SCAN+U (U = 2.3 eV on Co and 1 eV on V)", "starting_structure": "a calculated one from the Materials Project"}, "values": {"gap_slope_with_pressure_meV_per_GPa": -8.2, "gap_slope_with_log_volume_eV": 1.41, "least_direct_gap_slope_with_log_volume_eV": null, "log_moment_slope_with_log_volume": 0.15, "hydrostatic_bulk_modulus_GPa": 172}, "ground_state": {"method": "r²SCAN+U", "program": "dft", "energy_above_hull_meV_per_atom": 71, "band_gap_eV": 1.15, "magnetic_order": "antiferromagnetic"}, "notes_on_the_results": {"notes": ["With 2% less and more volume (steps of 0.02 in ln V), and the shape and atoms relaxed, in the same magnetic order, the pressure changes by +3.59 and −3.30 GPa, which is a bulk modulus of 172 GPa. Each 1% of volume changes a by 0.33% and c by 0.33%.", "The r²SCAN+U gap changes by −28 meV when squeezed and by +28 meV when stretched, so dE/d ln V is 1.41 eV and dE/dP is −8.2 meV per GPa.", "The least direct gap is given no slope, since the cell folds the bands of a smaller one.", "The integral of the spin density's size, which is 0.36 μB per atom, changes by −0.30% when squeezed and by +0.29% when stretched, so d ln m/d ln V is 0.15.", "The remaining notes are on the crystal's structure and ground state.", "The lowest calculated mixture of competing phases rests on the fitted energy of Co, with which that metal's compounds are usually off by 0.1 eV for each of its atoms, and seldom by over 0.3. Alloys and other metal-rich compounds of Co are left out in r²SCAN+U, and one of them might lower the mixture."]}, "run_times": {"this_property": ["r²SCAN+U relaxation in a fixed cell, 7 runs (32 atoms, 140 k-points, spin-polarised): from 36 s (1 step) to 2.4 min (3 steps) on 16 vCPUs (Intel Xeon), summing to 11 min.", "r²SCAN+U single point with band energies, 3 runs (32 atoms, 140 k-points, spin-polarised): from 33 s to 96 s (both of those: bands at 82 k-points) on 16 vCPUs (Intel Xeon), summing to 3.0 min.", "Together these used 3.7 vCPU-hours."]}}